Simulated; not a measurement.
{"film": "Ir", "face": "Ir(100)", "precursor": "Ir(hfac)(CO)2", "co_reactants": ["O2"], "abbreviations": {"Hhfac": "hexafluoroacetylacetone (enol), C5H2O2F6", "hfac": "hexafluoroacetylacetonate, C5HO2F6"}, "about": "A calculated cycle of thermal atomic layer deposition (ALD), in growth on one face of the film itself, so it says nothing of nucleation on another material. Its values are calculated, and use a measurement only where they say so. The precursor and the process may never have been tried, and volatility wasn't calculated. * marks an adsorbed species, (g) a gas and (s) a solid. Formulas show which atoms are joined, and no multiple bonds.", "caveat": "In rev-vdW-DF2's tests of this slab with Cl, CO and an adatom, a finer k-mesh than the energies' moved an energy of adsorption by up to 0.009 eV (0.5%), a wider cell (where the site was the same) by 0.02 eV (0.9%), and more held layers by 0.06 eV (3.3%), where the percentages are of those energies' mean size. This face is as it was cut. A real clean Ir(100) takes on a denser, nearly hexagonal top layer, which many adsorbates undo, and which wasn't calculated.", "series": ["Thermal ALD on Ir(100) with O2, in which the metal's precursor changes", "Thermal ALD on Ir(100) from Ir(hfac)(CO)2, in which the co-reactant changes", "Thermal ALD from Ir(hfac)(CO)2 and O2, in which the film or its face changes"], "conditions": "Ir(hfac)(CO)2 at 10 Pa for 2 s, then O2 at 100 Pa for 10 s, each followed by 5 s in vacuum.", "method": {"slab": "The slab was cut from the crystal at rev-vdW-DF2's lattice (a = 3.859 Å), and is 7.7 Å thick, with its lowest 60% of atoms held. In rev-vdW-DF2 its surface energy is 22% above that of the lowest face that was tried, (111).", "dft": "Plane-wave PAW DFT in our DFT code. Each adsorbed fragment and each step was calculated alone on a slab about 11 to 14 Å wide. Learned potentials proposed poses and paths, and rev-vdW-DF2 gave the structures and the adsorbates' harmonic vibrations. r²SCAN+rVV10, optB88-vdW and RPBE are single points on those. optB88-vdW is close kin to rev-vdW-DF2, so their agreement shows little. RPBE has no dispersion, and can leave a molecule unbound on those structures, which acts as a false barrier to its landing, so its kinetics means little for bulky precursors.", "network": "The steps were listed by rule: the loss of each ligand, the scissions of small fragments, chosen transfers of H and of ligands, and the ways to volatile products. A step outside that list may be faster. A metal complex or silane that any of our cycles doses is taken only in the pose in which it lands, even where a step makes it on the face. Some have a form that is lower by 0.2 to about 2 eV, so such a step can be far too slow. A larger ligand breaks down only by the one or two routes that a rough search with the learned potential PET-MAD found easiest, and takes H in one order. That choice matters: for one Ru precursor, adding other cycles' carbon fragments cut the growth 7 to 600 times, and the precursor's own deposition thousands of times.", "rates": "Harmonic transition-state theory, on the adsorbates' own modes less a saddle's lowest, with those under 50 cm⁻¹ raised to that, and ideal gases with their full entropy. There's no tunnelling, and equivalent paths count once. Diffusion and a molecule's landing in its adsorbed state are assumed to have no barrier. An atom joins or leaves a solid, with no barrier, as a bare adatom. On a flat face a lone one usually lies well above the solid, so the last ligand may leave more easily at a real step or island. A metal atom can also do so with one of the face's O, as at a kink, and in a further run with one halogen. Either can give etching, which may or may not be real. Where DFT's layers of a compound film's own elements, or of Al or Zn, gather into islands, atoms also pass straight between those and the solids, which can speed etching as well as growth, though a step's values are a lone adatom's. Other atoms first have to leave theirs.", "simulation": "Our own mean-field rate equations, with 15 sites a nm² and nothing fitted to measurements, ran from the clean face for up to 100 cycles. Residues can go on building up for thousands, so even a growth that isn't marked as still changing may later fall, or stop. By-products never return, one with a metal, Si or B but no C or H leaves no faster than its vapour pressure in that functional allows (where it isn't also a reactant, and the calculated solids and 100 Pa of O2 can make it up; RPBE's is often many powers of ten above the others', and can give false etching), and the face keeps its structure. In a cycle, residues stay on top and block the face, and a solid that their chemical potentials favour is only noted. The precursor was also run by itself, on the steps that all its cycles on this face share, and once more with its metal's carbides, nitrides, oxides and phosphides free to grow and one atomic layer of the film within reach. Any carbon of its own can also become graphite, with no barrier, in a third such run, and in no other. In those three its own O, and its N except on a nitride, are crowded as its other fragments are. No other solid has a surface of its own, so the model can miss the growth of an oxide that ends a real window. The cycles ended sooner only where they repeated exactly, or were very slow to integrate. Any others are marked as still changing if their deposit varied by over 5% plus 0.005 atoms a nm² in the last 30, unless they swing. A swing's mean can depend on the time steps. Bare foreign adatoms that are under 1e-20 a site name no solid, unless the face also holds islands of them, or bare carbon chains.", "crowding": "A fragment's binding weakens as in DFT's layers of it, or of one with the same two or more atoms other than H, and steeply beyond the densest, which a small cell can make too sharp for a large ligand. Any other, and NH3, is raised by the layer's spreading pressure times its van der Waals footprint, and if it's volatile by at most its binding. Any attraction in DFT's layers is left out, unless single atoms gather into islands. A gas with a calculated vapour pressure counts as volatile above 1e-4 Pa, a sharp switch that can itself start or stop the growth. Only this cycle's own layers lend their curves, so another cycle on this face may crowd the same fragment differently. A molecule that may lie on top of the layer takes almost no room, so one that evaporates slowly can pile up past a layer. A metal complex's saddle is raised as its reactants are, and any other by the mean of its two sides. There are no hydrogen bonds between unlike species, so NH3 and H2O are hindered too much. In 5678 of our rev-vdW-DF2 calculations of a fragment or a saddle in a layer of another, made after this rule was chosen, the mean rise was 0.52 eV, and 0.80 eV by this rule, whose mean error was 0.50 eV (77% of the rises' mean size). 40% of those layers were of O, CO, Cl or F, and 75% on pure metals. A full layer can jam, since a step's products need their whole size in it, which can give a false lack of growth. Growth can be very sensitive to those sizes: making one residue 7% smaller cut one cycle's a hundredfold, and giving fragments that differ only in H their own sizes, in place of one, moved some onsets by over 200 K, in several functionals alike. The model also assumes that H crowds only H, that bare metal atoms crowd only each other, that a co-reactant's own O, N, halogen, Si, B, Al or Zn species crowd only each other (but for O beside a halide or oxide precursor), and that all the rest crowd each other. In DFT's layers those groups do crowd each other. The assumption stands in for a real layer's defects and for reactions on top of it, so the groups' amounts can add up to more than a real face holds. One further run has a single group. Where a layer was calculated in two cells, and its lone fragment binds more strongly in the wider one than in the narrower, that gain is left out, as is any smaller repulsion."}, "checks_against_measurements": ["This model missed our pass mark against published processes (70% of each outcome right, and temperatures within 50 K, better than guessing their median and 75% in order). So did an earlier version, whose cases guided its changes. It ran at its own doses, on flat faces, and is fitted to no case, but wasn't built blind to any. Growth counted, self-limited or not, at any temperature that the paper tried, unless one foreign solid stayed favoured. The figures are rev-vdW-DF2's. Its new cases are too few for a pass. Of 6 processes that grew the metal, it grew it in 3, but all of those are just old cases with one more dose. In 6 that grew an oxide or a nitride, it grew no metal, but nothing else either. For 7 precursors, its temperatures of decomposition were a mean 219 K from the published ones (42% of the absolute temperature; +162 K with its sign), or 120 K (23%; +40 K) if their carbon can become graphite, against 85 K for guessing their median. Many of the published ones are only upper bounds, and one is disputed. On the old cases, which are no test of the changes, it grew the metal in 19 of the 24 that did (RPBE in 4, and rev-vdW-DF2 in 2 if every adsorbate crowds every other), and wrongly in 3 of the 11 that didn't. It was off by 78 K (16%; +58 K) in 18 lowest reported temperatures of growth, against 47 K for guessing, and by 267 K (50%; +255 K) in 8 of decomposition, or 126 K (24%; +37 K) with graphite, against 86 K. Temperatures outside 50 to 650 °C count as those ends, and without graphite 9 of the 15 precursors didn't decompose below 650 °C. Most of the processes that grew the metal burn the ligands of Ru, Rh or Ir, and none confirms the model's growth from a chloride, or of a silicide or an aluminide.", "The model also missed our pass mark on published processes for Co, Cu, Ni, Pt, W and four nitrides, with no silicide or aluminide among them. They were listed beforehand, but the model was then changed after runs on closely related cycles, and a few weren't calculated. In rev-vdW-DF2 it grew the metal in 13 of 15 that did (7 if every adsorbate crowds every other, and 4 in RPBE), though two of those were only a Cu precursor's own decomposition. The count stayed at 13 until more of nitrogen's steps were added, which made it 14, but that came after these results had been seen, so the gain is no test. It grew the metal in just 2 of 12 more that had been set aside as poorer tests. It grew a conducting nitride in 2 of 10 that did, and only from 450 °C. Of 28 that gave an oxide, another nitride or nothing, it wrongly grew the conductor in 11 (4 with that crowding), and nothing in 14. With O₂ or O₃ as the only co-reactant, all 12 processes of Co, Cu, Ni and W really gave oxides, but it gave the metal in 7. It was off by a mean 122 K (23% of the absolute temperature; +89 K with its sign) in 11 lowest reported temperatures of growth, most of all on the nitrides, against 79 K for guessing their median. In 11 temperatures of decomposition, many only bounds and none on Cu or Ni, it was off by 264 K (51%; +264 K), or 135 K (26%; +84 K) with graphite, against 66 K. Those figures count as 650 °C the 2 that didn't grow below that, and the 7 that didn't decompose (1 with graphite).", "Against the tabulated enthalpies of 26 whole reactions of 12 precursors (halides, carbonyls and RuO₄), for each molecule of precursor, the mean absolute error was 1.57 eV (47% of the mean size) in rev-vdW-DF2, 1.59 (47%) in r²SCAN+rVV10, 1.94 (57%) in optB88-vdW and 1.76 (52%) in RPBE. Every one was too far uphill in every method, so the methods' spread doesn't show this error. VASP repeated three of them in all but RPBE, and was a further 0.05 to 0.36 eV uphill (2% to 13% of the error). In rev-vdW-DF2, 93 differences between them of over 0.3 eV (5.1 on average) were 15% off, and 95% had the right sign. So rev-vdW-DF2 missed our pass mark (0.5 eV and 15%). For 3 that burn two precursors' ligands, the mean absolute error was 5.53 eV (8.9% of the mean size) in rev-vdW-DF2, 4.46 (7.1%) in r²SCAN+rVV10, 5.67 (9.1%) in optB88-vdW and 4.88 (7.8%) in RPBE. So rev-vdW-DF2 missed our pass mark (the same).", "Against 15 barriers of small molecules on Ru, Rh, Ir and NiAl, derived from measurements (three are those of functionals that match molecular beams, one of them RPBE), the mean absolute error was 0.41 eV (46% of the mean size) in rev-vdW-DF2, 0.50 (55%) in r²SCAN+rVV10, 0.35 (39%) in optB88-vdW and 0.16 (18%) in RPBE. On average rev-vdW-DF2 put the 7 from the gas 0.56 eV (77%) too low, the 5 splittings on the surface 0.29 eV (31%) too low and the 3 recombinations 0.28 eV (22%) too high. In rev-vdW-DF2, 29 differences between them of over 0.2 eV (0.87 on average) were 58% off, and 86% had the right sign. So rev-vdW-DF2 missed our pass mark (0.2 eV and 25%, with differences under 50% off and 85% right in sign). RPBE met it. Trends between faces are barely tested. No measured case had a halogen, a precursor or a large ligand, or was on Mo or a silicide.", "Against 9 binding energies of H, O and small molecules on Ru, Rh and Ir, derived from measurements, the mean absolute error was 0.33 eV (29% of the mean size) in rev-vdW-DF2, 0.49 (43%) in r²SCAN+rVV10, 0.33 (29%) in optB88-vdW and 0.29 (25%) in RPBE. In rev-vdW-DF2, all of them were too strong. RPBE's error is mostly that of NH₃ and two alkanes, which it binds too weakly or not at all. In rev-vdW-DF2, 7 differences between them of over 0.2 eV (0.61 on average) were 25% off, and 100% had the right sign. So rev-vdW-DF2 missed our pass mark (0.2 eV and 25%, with differences under 50% off and 85% right in sign). Trends between faces are barely tested. No measured case had a halogen, a precursor or a large ligand, or was on Mo or a compound."], "this_network": {"fragments": 80, "steps": {"with a saddle": 132, "with no saddle on their lowest proposed path": 4, "with an estimated top": 4, "dropped, since a fragment of theirs falls apart by itself": 3, "left out for want of a value": 1}, "layers": 12, "left_out": ["C2H5* → CH3* + CH2*"]}, "how_steps_are_given": "Each functional's list is the reaction energy and the barrier (electronic, in eV), and log10 of the rate constant per second at 200, 300 and 400 °C. All are for the bare face, and count from reactants that lie apart, so crowding changes them. A rate is the constant times each reactant's coverage, and a landing's is for one site at its dose's pressure. The bonds and the prefactor are rev-vdW-DF2's, and the prefactor goes with the electronic barrier at 300 °C. The lists of fastest steps rank only scissions, chosen transfers and desorption, and not additions or most other reverse steps, which may be faster.", "cycle": {"simulation": "rev-vdW-DF2's at 400 °C", "outcome": "etching", "route": "A closed route for one unit of film, which doesn't run at any useful rate. It's pieced together from the commonest steps in any of that simulation's cycles, with a preference for taking up a co-reactant and for ordinary by-products.", "net": {"reaction": "Ir(hfac)(CO)2(g) + 5/2 O2(g) → Ir(s) + 5/2 CF2O(g) + 2 CO2(g) + 5/2 CO(g) + HF(g)", "electronic energy, and free energy at 200, 300 and 400 °C with each gas at 1 bar, in eV": {"rev-vdW-DF2": [-8.55, -12.12, -12.81, -13.5], "r²SCAN+rVV10": [-8.11, -11.69, -12.38, -13.07], "optB88-vdW": [-8.51, -12.08, -12.78, -13.46], "RPBE": [-9.07, -12.64, -13.34, -14.03]}, "agreement": "The functionals agree on the sign at 300 °C, where they differ by up to 0.96 eV, or 7% of its mean size.", "by_other_methods": {"about": "Enthalpy at 298 K, partly from measurement. The gases and the solid's free atoms are in each method, in Gaussians, with rev-vdW-DF2's vibrations. The atoms condense by their elements' measured enthalpies of sublimation (CRC Handbook, 2000), and a compound forms from its elements in rev-vdW-DF2. It has no spin–orbit coupling, whose lowering of a heavy atom would put deposition further downhill. No rate or simulation uses it. Against the tabulated enthalpies of 12 reductions of gaseous halides and oxides by H₂, the mean absolute error was 0.46 eV (20% of the mean size) in ωB97M-V, 0.55 (23%) in ωB97M(2) and 0.35 (15%) in CCSD(T). So ωB97M-V missed our pass mark (0.5 eV and 15%). On the 26 reactions by which the slabs' methods were checked, the mean absolute error was 0.72 eV (21% of the mean size) in ωB97M-V, 0.85 (25%) in ωB97M(2) and 0.32 (9.4%) in CCSD(T). On the 3 that burn ligands, the mean absolute error was 1.68 eV (2.7% of the mean size) in ωB97M-V, 1.68 (2.7%) in ωB97M(2) and 0.32 (2.1%) in CCSD(T) (on the 1 that gave a value). No scored case had Rh or Ir.", "enthalpy_at_25_°C_eV": {"CCSD(T)": -9.85, "ωB97M-V": -9.89, "ωB97M(2)": -9.26}}}, "doses": [{"dose": "Ir(hfac)(CO)2", "sum": "Ir(hfac)(CO)2(g) + 3/2 F* + 5/2 O* → Ir(s) + 2 CF3C(O)O* + 5/2 CO(g) + HF(g) + 1/2 CF*", "steps": [{"step": "Ir(hfac)(CO)2(g) → Ir(hfac)(CO)2*", "rev-vdW-DF2": [-3.51, 0.0, 3.6, 3.5, 3.5], "r²SCAN+rVV10": [-4.24, 0.0, 3.6, 3.5, 3.5], "optB88-vdW": [-3.48, 0.0, 3.6, 3.5, 3.5], "RPBE": [-0.96, 0.0, 3.6, 3.5, 3.5]}, {"step": "Ir(hfac)(CO)2* → Ir(hfac)(CO)* + CO*, with no saddle by assumption", "note": "Many starts of Ir(hfac)(CO)2* fell apart as they relaxed on the learned potential PET-MAD, so the simulation lets it split and rejoin with no saddle, beside any path that has one. DFT didn't test that.", "reaction_energy_eV": {"r²SCAN+rVV10": -0.99, "optB88-vdW": -0.78, "RPBE": -0.8}}, {"step": "Ir(hfac)(CO)* → Ir(hfac)* + CO*", "rev-vdW-DF2": [0.02, 0.42, 8.1, 8.9, 9.5], "r²SCAN+rVV10": [-0.07, 0.46, 7.7, 8.6, 9.2], "optB88-vdW": [0.02, 0.38, 8.6, 9.3, 9.8], "RPBE": [0.12, 8.1, 8.9, 9.4], "bonds_at_the_saddle": "Ir–C 2.54 Å", "log10_prefactor": 12.6}, {"step": "Ir(hfac)* → Ir(CF3C(O)CC(CF3)O)* + H*", "rev-vdW-DF2": [-0.32, 0.82, 6.3, 7.6, 8.6], "r²SCAN+rVV10": [-0.35, 0.86, 5.9, 7.3, 8.3], "optB88-vdW": [-0.29, 0.88, 5.6, 7.0, 8.1], "RPBE": [0.74, 7.1, 8.3, 9.1], "bonds_at_the_saddle": "C–H 1.48 Å", "log10_prefactor": 14.8}, {"step": "Ir(CF3C(O)CC(CF3)O)* → Ir* + CF3C(O)CC(CF3)O*", "rev-vdW-DF2": [0.0, 3.1, 5.0, 6.3], "r²SCAN+rVV10": [-0.06, 1.08, 2.0, 4.0, 5.4], "optB88-vdW": [0.03, 0.89, 4.0, 5.7, 6.9], "RPBE": [0.08, 0.82, 4.8, 6.3, 7.4], "bonds_at_the_saddle": "Ir–O 2.90 Å", "log10_prefactor": 13.5}, {"step": "CF3C(O)CC(CF3)O* → CC(CF3)O* + CF3CO*", "rev-vdW-DF2": [-0.22, 0.98, 3.0, 4.7, 6.0], "r²SCAN+rVV10": [-0.14, 1.1, 1.7, 3.7, 5.1], "optB88-vdW": [-0.19, 0.95, 3.3, 5.0, 6.2], "RPBE": [-0.41, 0.9, 3.8, 5.4, 6.5], "bonds_at_the_saddle": "C–C 2.11 Å", "log10_prefactor": 13.3}, {"step": "CC(CF3)O* → CF3CO* + C*", "times": "1/2", "rev-vdW-DF2": [-0.89, 0.87, 4.0, 5.6, 6.7], "r²SCAN+rVV10": [-1.04, 0.9, 3.7, 5.4, 6.5], "optB88-vdW": [-0.82, 0.88, 3.9, 5.5, 6.7], "RPBE": [-0.73, 4.5, 6.0, 7.0], "bonds_at_the_saddle": "C–C 2.01 Å", "log10_prefactor": 13.2}, {"step": "CC(CF3)O* + O* → CF3C(O)CO*", "times": "1/2", "rev-vdW-DF2": [-0.01, 0.91, 2.9, 4.6, 5.8], "r²SCAN+rVV10": [0.03, 0.99, 2.1, 3.9, 5.2], "optB88-vdW": [-0.06, 0.89, 3.1, 4.8, 5.9], "RPBE": [-0.06, 1.0, 2.0, 3.8, 5.1], "bonds_at_the_saddle": "O–C 1.99 Å", "log10_prefactor": 12.6}, {"step": "CF3C(O)CO* → CF3CO* + CO*", "times": "1/2", "rev-vdW-DF2": [-1.57, 0.14, 12.2, 12.4, 12.6], "r²SCAN+rVV10": [-1.72, 0.19, 11.6, 11.9, 12.2], "optB88-vdW": [-1.57, 0.12, 12.4, 12.6, 12.7], "RPBE": [-1.71, 0.02, 13.0, 13.1, 13.1], "bonds_at_the_saddle": "C–C 1.83 Å", "log10_prefactor": 13.6}, {"step": "CF3CO* + O* → CF3C(O)O*", "times": "2", "rev-vdW-DF2": [0.17, 0.7, 5.2, 6.5, 7.5], "r²SCAN+rVV10": [0.27, 0.78, 4.4, 5.8, 6.9], "optB88-vdW": [0.13, 0.67, 5.5, 6.8, 7.7], "RPBE": [-0.31, 0.65, 5.7, 7.0, 7.9], "bonds_at_the_saddle": "C–O 1.86 Å", "log10_prefactor": 12.7}, {"step": "CO* → CO(g)", "times": "5/2", "rev-vdW-DF2": [2.24, 2.24, -7.5, -3.5, -0.7], "r²SCAN+rVV10": [2.48, 2.48, -10.0, -5.6, -2.5], "optB88-vdW": [2.2, 2.2, -7.1, -3.2, -0.4], "RPBE": [1.87, 1.87, -3.6, -0.3, 2.0], "log10_prefactor": 16.2}, {"step": "C* + F* → CF*", "times": "1/2", "rev-vdW-DF2": [0.0, 1.31, -0.9, 1.5, 3.2], "r²SCAN+rVV10": [1.54, -3.4, -0.5, 1.5], "optB88-vdW": [0.03, 1.32, -1.0, 1.5, 3.2], "RPBE": [-0.1, 1.24, -0.1, 2.2, 3.8], "bonds_at_the_saddle": "C–F 1.84 Å", "log10_prefactor": 13.0}, {"step": "F* + H* → HF*", "rev-vdW-DF2": [0.46, 0.9, 4.2, 5.8, 7.0], "r²SCAN+rVV10": [0.71, 1.11, 1.9, 3.9, 5.4], "optB88-vdW": [0.47, 0.92, 4.0, 5.6, 6.8], "RPBE": [0.82, 5.1, 6.5, 7.6], "bonds_at_the_saddle": "F–H 1.29 Å", "log10_prefactor": 13.7}, {"step": "HF* → HF(g)", "rev-vdW-DF2": [0.18, 0.18, 11.1, 11.3, 11.4], "r²SCAN+rVV10": [0.25, 0.25, 10.4, 10.7, 10.9], "optB88-vdW": [0.2, 0.2, 10.9, 11.1, 11.3], "RPBE": [0.04, 0.04, 12.6, 12.5, 12.5], "log10_prefactor": 12.9}, {"step": "Ir* → Ir(s)", "reaction_energy_eV": {"rev-vdW-DF2": -0.85, "r²SCAN+rVV10": -0.91, "optB88-vdW": -0.74, "RPBE": -0.7}}]}, {"dose": "O2", "sum": "2 CF3C(O)O* + 5/2 O2(g) + 1/2 CF* → 5/2 CF2O(g) + 2 CO2(g) + 3/2 F* + 5/2 O*", "steps": [{"step": "CF3C(O)O* → CF2C(O)O* + F*", "times": "2", "rev-vdW-DF2": [-0.01, 1.29, -0.4, 2.0, 3.6], "r²SCAN+rVV10": [-0.25, 1.35, -1.0, 1.5, 3.2], "optB88-vdW": [-0.02, 1.24, 0.2, 2.4, 4.0], "RPBE": [0.62, 1.63, -4.0, -1.0, 1.1], "bonds_at_the_saddle": "C–F 1.99 Å", "log10_prefactor": 13.3}, {"step": "CF2C(O)O* → CFC(O)O* + F*", "times": "2", "rev-vdW-DF2": [-0.58, 0.64, 7.1, 8.3, 9.2], "r²SCAN+rVV10": [-0.64, 0.79, 5.5, 7.0, 8.0], "optB88-vdW": [-0.62, 0.57, 7.9, 9.0, 9.7], "RPBE": [-0.67, 0.36, 10.1, 10.7, 11.2], "bonds_at_the_saddle": "C–F 1.77 Å", "log10_prefactor": 13.9}, {"step": "O2(g) → O2*", "times": "5/2", "rev-vdW-DF2": [-2.0, 0.0, 5.2, 5.1, 5.1], "r²SCAN+rVV10": [-1.94, 0.0, 5.2, 5.1, 5.1], "optB88-vdW": [-2.02, 0.0, 5.2, 5.1, 5.1], "RPBE": [-1.32, 0.0, 5.2, 5.1, 5.1]}, {"step": "O2* → 2 O*, with no saddle by assumption", "times": "5/2", "note": "Many starts of O2* fell apart as they relaxed on the learned potential PET-MAD, so the simulation lets it split and rejoin with no saddle, beside any path that has one. DFT didn't test that.", "reaction_energy_eV": {"rev-vdW-DF2": -2.23, "r²SCAN+rVV10": -2.42, "optB88-vdW": -2.26, "RPBE": -2.06}}, {"step": "CFC(O)O* + O* → OC(O)CFO*", "times": "2", "rev-vdW-DF2": [0.41, 1.22, -0.1, 2.2, 3.8], "r²SCAN+rVV10": [0.57, 1.36, -1.6, 1.0, 2.8], "optB88-vdW": [0.36, 1.2, 0.2, 2.4, 4.0], "RPBE": [-0.12, 1.13, 0.9, 3.0, 4.5], "bonds_at_the_saddle": "C–O 1.94 Å", "log10_prefactor": 12.9}, {"step": "OC(O)CFO* → CFO* + CO2*", "times": "2", "rev-vdW-DF2": [-0.82, 0.69, 5.7, 6.8, 7.7], "r²SCAN+rVV10": [-1.08, 0.58, 6.9, 7.8, 8.5], "optB88-vdW": [-0.73, 0.77, 4.8, 6.1, 7.0], "RPBE": [-0.3, 1.25, -0.2, 1.9, 3.5], "bonds_at_the_saddle": "C–C 1.83 Å", "log10_prefactor": 12.9}, {"step": "CO2* → CO2(g)", "times": "2", "rev-vdW-DF2": [0.3, 0.3, 13.0, 13.1, 13.1], "r²SCAN+rVV10": [0.59, 0.59, 10.5, 11.6, 12.3], "optB88-vdW": [0.24, 0.24, 13.0, 13.1, 13.1], "RPBE": [-0.64, 0.0, 13.0, 13.1, 13.1], "log10_prefactor": 15.7}, {"step": "CF* + O* → CFO*", "times": "1/2", "rev-vdW-DF2": [0.04, 0.79, 4.1, 5.6, 6.6], "r²SCAN+rVV10": [0.07, 0.85, 3.4, 5.0, 6.1], "optB88-vdW": [-0.03, 0.74, 4.6, 6.0, 6.9], "RPBE": [-0.12, 0.82, 3.8, 5.3, 6.4], "bonds_at_the_saddle": "O–C 1.98 Å", "log10_prefactor": 12.5}, {"step": "CFO* + F* → CF2O*", "times": "5/2", "rev-vdW-DF2": [0.86, 0.91, 2.3, 4.0, 5.2], "r²SCAN+rVV10": [1.0, 1.03, 1.0, 2.9, 4.3], "optB88-vdW": [0.9, 0.94, 2.0, 3.7, 5.0], "RPBE": [0.93, 2.1, 3.8, 5.0], "bonds_at_the_saddle": "C–F 1.50 Å", "log10_prefactor": 12.0}, {"step": "CF2O* → CF2O(g)", "times": "5/2", "rev-vdW-DF2": [0.66, 0.66, 10.4, 11.5, 12.2], "r²SCAN+rVV10": [0.89, 0.89, 7.9, 9.4, 10.5], "optB88-vdW": [0.69, 0.69, 10.0, 11.2, 12.0], "RPBE": [-0.13, 0.0, 13.0, 13.1, 13.1], "log10_prefactor": 17.2}]}]}, "competing_reactions": {"fastest_steps_of_each_reactant_and_ligand": {"Ir(hfac)(CO)2*": [{"step": "Ir(hfac)(CO)2* → Ir(hfac)(CO)* + CO*, with no saddle by assumption", "values": "as above"}, {"step": "Ir(hfac)(CO)2* → Ir(hfac)(CO)* + CO*", "rev-vdW-DF2": [11.3, 11.5, 11.7], "r²SCAN+rVV10": [-0.99, 0.11, 11.6, 11.8, 12.0], "optB88-vdW": [-0.78, 0.13, 11.4, 11.7, 11.8], "RPBE": [-0.8, 0.12, 11.5, 11.7, 11.9], "bonds_at_the_saddle": "Ir–C 2.52 Å", "log10_prefactor": 12.8}, {"step": "Ir(hfac)(CO)2* → Ir(CF3C(O)CC(CF3)O)(CO)2* + H*", "rev-vdW-DF2": [0.6, 7.8, 8.7, 9.3], "r²SCAN+rVV10": [-0.55, 0.55, 8.3, 9.1, 9.7], "optB88-vdW": [-0.33, 0.74, 6.4, 7.5, 8.3], "RPBE": [-0.29, 5.4, 6.7, 7.6], "bonds_at_the_saddle": "C–H 1.50 Å", "log10_prefactor": 14.0}, {"step": "Ir(hfac)(CO)2* → Ir(hfac)(CO)2(g)", "rev-vdW-DF2": [3.51, 3.51, -18.6, -12.1, -7.6], "r²SCAN+rVV10": [4.24, 4.24, -26.4, -18.6, -13.1], "optB88-vdW": [3.48, 3.48, -18.3, -11.9, -7.4], "RPBE": [0.96, 0.96, 8.5, 10.3, 11.5], "log10_prefactor": 18.8}], "O2*": [{"step": "O2* → 2 O*", "rev-vdW-DF2": [-2.23, 0.08, 12.4, 12.5, 12.6], "r²SCAN+rVV10": [-2.42, 0.14, 11.7, 11.9, 12.1], "optB88-vdW": [-2.26, 0.06, 12.6, 12.7, 12.8], "RPBE": [-2.06, 0.08, 12.3, 12.5, 12.6], "bonds_at_the_saddle": "O–O 1.61 Å", "log10_prefactor": 13.2}, {"step": "O2* → O2(g)", "rev-vdW-DF2": [2.0, 2.0, -4.0, -0.4, 2.1], "r²SCAN+rVV10": [1.94, 1.94, -3.5, 0.0, 2.5], "optB88-vdW": [2.02, 2.02, -4.3, -0.6, 1.9], "RPBE": [1.32, 1.32, 3.2, 5.5, 7.1], "log10_prefactor": 17.1}], "CO*": [{"step": "CO* → CO(g)", "values": "as above"}, {"step": "CO* → C* + O*", "rev-vdW-DF2": [0.7, 2.12, -10.3, -6.5, -3.8], "r²SCAN+rVV10": [0.64, 2.19, -11.0, -7.1, -4.3], "optB88-vdW": [0.81, 2.15, -10.7, -6.8, -4.0], "RPBE": [1.04, 2.48, -14.2, -9.7, -6.5], "bonds_at_the_saddle": "C–O 2.00 Å", "log10_prefactor": 12.1}], "hfac*": [{"step": "hfac* → CHC(CF3)O* + CF3CO*", "rev-vdW-DF2": [-0.63, 0.58, 7.2, 8.2, 9.0], "r²SCAN+rVV10": [-0.76, 0.59, 7.1, 8.1, 8.9], "optB88-vdW": [-0.58, 0.59, 7.1, 8.2, 8.9], "RPBE": [-0.61, 0.5, 8.1, 9.0, 9.6], "bonds_at_the_saddle": "C–C 2.03 Å", "log10_prefactor": 13.3}, {"step": "hfac* → CF3C(O)CC(CF3)O* + H*", "rev-vdW-DF2": [-0.17, 0.81, 5.9, 7.2, 8.1], "r²SCAN+rVV10": [-0.36, 0.73, 6.8, 7.9, 8.7], "optB88-vdW": [-0.08, 0.91, 4.9, 6.4, 7.4], "RPBE": [-0.03, 0.89, 5.2, 6.6, 7.6], "bonds_at_the_saddle": "C–H 1.36 Å", "log10_prefactor": 14.4}, {"step": "hfac* + O* → CF3C(O)CC(CF3)O* + OH*", "rev-vdW-DF2": [-0.19, 0.94, 4.3, 5.8, 6.9], "r²SCAN+rVV10": [-0.38, 0.98, 3.9, 5.5, 6.6], "optB88-vdW": [-0.12, 1.02, 3.4, 5.1, 6.2], "RPBE": [-0.11, 1.03, 3.3, 5.0, 6.2], "bonds_at_the_saddle": "C–H 1.58 Å, H–O 1.11 Å", "log10_prefactor": 14.0}]}, "the_precursor_alone": {"about": "One dose and purge of the precursor on the clean face at 400 °C, in rev-vdW-DF2's simulation.", "gases_given_off_less_taken_up_per_nm2": {"CO2(g)": 4.1, "Ir(hfac)(CO)2(g)": -2.1, "HF(g)": 2.1, "CO(g)": 0.13}, "left_on_each_nm2": {"CF*": 10}, "one_of_its_routes": "Ir(hfac)(CO)2(g) → Ir(s) + 2 CO2(g) + HF(g) + 5 CF*", "steps": [{"step": "Ir(hfac)(CO)2(g) → Ir(hfac)(CO)2*", "values": "as above"}, {"step": "Ir(hfac)(CO)2* → Ir(hfac)(CO)* + CO*, with no saddle by assumption", "values": "as above"}, {"step": "Ir(hfac)(CO)* → Ir(hfac)* + CO*", "values": "as above"}, {"step": "Ir(hfac)* → Ir(CF3C(O)CC(CF3)O)* + H*", "values": "as above"}, {"step": "Ir(CF3C(O)CC(CF3)O)* → Ir* + CF3C(O)CC(CF3)O*", "values": "as above"}, {"step": "CF3C(O)CC(CF3)O* → CC(CF3)O* + CF3CO*", "values": "as above"}, {"step": "CC(CF3)O* → CF3CO* + C*", "values": "as above"}, {"step": "CF3CO* → CCF3* + O*", "times": "2", "rev-vdW-DF2": [-0.25, 0.63, 6.6, 7.8, 8.6], "r²SCAN+rVV10": [-0.3, 0.69, 6.1, 7.3, 8.2], "optB88-vdW": [-0.22, 0.6, 7.0, 8.1, 8.8], "RPBE": [-0.25, 0.62, 6.8, 7.9, 8.7], "bonds_at_the_saddle": "O–C 2.03 Å", "log10_prefactor": 13.3}, {"step": "CCF3* → CCF2* + F*", "times": "2", "rev-vdW-DF2": [0.27, 1.05, 2.1, 4.1, 5.4], "r²SCAN+rVV10": [0.21, 1.12, 1.4, 3.4, 4.9], "optB88-vdW": [0.26, 1.02, 2.5, 4.3, 5.6], "RPBE": [1.16, 1.0, 3.1, 4.6], "bonds_at_the_saddle": "C–F 2.10 Å", "log10_prefactor": 13.3}, {"step": "CCF2* → CCF* + F*", "times": "2", "rev-vdW-DF2": [-0.26, 0.69, 5.6, 6.8, 7.7], "r²SCAN+rVV10": [-0.36, 0.71, 5.3, 6.6, 7.5], "optB88-vdW": [-0.33, 0.61, 6.5, 7.5, 8.3], "RPBE": [0.79, 4.5, 6.0, 7.0], "bonds_at_the_saddle": "C–F 1.83 Å", "log10_prefactor": 12.9}, {"step": "CCF* → CF* + C*", "times": "2", "rev-vdW-DF2": [-0.8, 0.99, 2.9, 4.7, 6.0], "r²SCAN+rVV10": [-0.94, 0.96, 3.2, 4.9, 6.2], "optB88-vdW": [-0.71, 1.05, 2.3, 4.2, 5.5], "RPBE": [-0.77, 0.99, 2.9, 4.7, 6.0], "bonds_at_the_saddle": "C–C 1.92 Å", "log10_prefactor": 13.4}, {"step": "CO* + O* → CO2*", "times": "2", "rev-vdW-DF2": [0.86, 0.95, 2.3, 4.0, 5.2], "r²SCAN+rVV10": [0.84, 1.04, 1.4, 3.3, 4.6], "optB88-vdW": [0.95, 1.0, 1.4, 3.2, 4.5], "RPBE": [1.14, 1.14, -0.6, 1.6, 3.1], "bonds_at_the_saddle": "C–O 1.71 Å", "log10_prefactor": 12.4}, {"step": "CO2* → CO2(g)", "times": "2", "values": "as above"}, {"step": "C* + F* → CF*", "times": "3", "values": "as above"}, {"step": "F* + H* → HF*", "values": "as above"}, {"step": "HF* → HF(g)", "values": "as above"}, {"step": "Ir* → Ir(s)", "values": "as above"}]}, "by_thermodynamics": {"about": "Each reactant's most favourable overall reaction by itself or with the film, whatever its rate, among the calculated solids and this network's gases, by rev-vdW-DF2's free energy at 300 °C.", "Ir(hfac)(CO)2": {"reaction": "Ir(hfac)(CO)2(g) → Ir(s) + 15/4 C(s) + 5/4 CF4(g) + 2 CO2(g) + HF(g)", "electronic energy, and free energy at 200, 300 and 400 °C with each gas at 1 bar, in eV": {"rev-vdW-DF2": [-3.37, -5.46, -5.87, -6.27], "r²SCAN+rVV10": [-3.36, -5.46, -5.87, -6.27], "optB88-vdW": [-3.18, -5.28, -5.68, -6.08], "RPBE": [-3.02, -5.12, -5.53, -5.93]}, "agreement": "The functionals agree on the sign at 300 °C, where they differ by up to 0.34 eV, or 6% of its mean size."}, "O2": {"reaction": "Ir(s) + O2(g) → IrO2(s)", "electronic energy, and free energy at 200, 300 and 400 °C with each gas at 1 bar, in eV": {"rev-vdW-DF2": [-2.81, -1.81, -1.61, -1.41], "r²SCAN+rVV10": [-2.98, -1.98, -1.78, -1.58], "optB88-vdW": [-3.06, -2.06, -1.87, -1.67], "RPBE": [-1.8, -0.8, -0.61, -0.41]}, "agreement": "The functionals agree on the sign at 300 °C, where they differ by up to 1.26 eV, or 86% of its mean size."}}, "decomposition_in_the_gas": {"method": "Single points in Gaussian bases in our DFT code, on PBE0-D3(BJ) structures, for the single steps that a search with the learned potential OrbMol-v2 found likeliest. Saddles have transition-state theory's rates, and bonds that break without one a ceiling, from rejoining at every collision. The rates are for 10 Pa of the vapour in 100 Pa of N2, and are forward ones alone, so less is lost where the products rejoin. Surfaces, chains and routes of several steps aren't counted, and can be far faster. Against 5 measured rates of silanes' and aluminium alkyls' eliminations at high pressure, the rates were off by a mean factor of 18.1 in ωB97M-V, 19.8 in PBE0-D3(BJ) and 86.0 in r²SCAN-D4. As free-energy barriers, in ωB97M-V, 8 differences between them of over 0.2 eV (0.68 on average) were 29% off, and 100% had the right sign. So ωB97M-V missed our pass mark (tenfold, with differences under 50% off and 85% right in sign). No transition metal's rate was checked, nor the slowing at low pressure. These rates aren't in the simulation.", "Ir(hfac)(CO)2": {"fastest_at_400_°C": "Ir(hfac)(CO)2 → Ir(hfac)(CO) + CO", "log10 of a ceiling on the calculated channels' forward rate per second at 200, 300 and 400 °C": {"ωB97M-V": [-11.9, -6.6, -2.9], "PBE0-D3(BJ)": [-14.6, -9.0, -4.9], "r²SCAN-D4": [-12.3, -7.7, -4.5], "ωB97M(2)": [-13.8, -8.2, -4.3], "CCSD(T)": [-13.0, -7.5, -3.6]}}, "O2": {"fastest_at_400_°C": "O2 → 2 O", "log10 of a ceiling on the calculated channels' forward rate per second at 200, 300 and 400 °C": {"ωB97M-V": [-48.3, -38.7, -32.0], "PBE0-D3(BJ)": [-49.1, -39.4, -32.5], "r²SCAN-D4": [-51.4, -41.2, -34.1], "ωB97M(2)": [-47.9, -38.4, -31.7], "CCSD(T)": [-45.8, -36.6, -30.2]}}}}, "simulated_growth": {"about": "Simulated every 25 °C. Growth is the metal's atoms a nm² in the last cycle, and counts from 0.15. It's unlimited, as in chemical vapour deposition, if it's over 30 or if a dose of the precursor by itself still deposits over a quarter as much after 200 to 1,900 s of it, on the shared steps, which lack any traps or routes that this cycle's add. That deposit may then still be changing, by tenfold or more. What one reactant deposits otherwise is named at about that share, and etching is a net loss of the metal. Such rates assume an endless supply of gas. Self-limited growth needn't be saturated, since the cycle may clear the residues that stop a reactant by itself. A window is where growth is self-limited, the metal's share of the deposit is within 9 at.% of the film's, the precursor doesn't go on depositing with its residues, and no foreign solid is named. One is named only if it's favoured at the end of every dose (in unlimited growth, of the precursor's), among the elements and the incomplete set of compounds, nearly all binary, that were calculated. The face also has to hold over one atom a nm² of each of its foreign elements, even if only in whole ligands, so a solid may be favoured within a window too. Of several, the one that gains most for each of its atoms is named, though another may be more stable. Where the cycles swing, and no solid passes that test in all of them, one that passes it in over half of them is named. All four functionals put every checked deposition from a halide, a carbonyl or RuO4 too far uphill, by about half of its enthalpy's mean size, so a lack of growth, or etching, may be false even where they agree.", "doubt": "The precursor's carbon has no sink in the model's main runs, so any that stays shuts the face, and limits the growth by assumption. A lack of deposition by the precursor alone, or a window's upper end, is therefore no sign that it's stable. In the other limit, if its carbon can also become graphite with no barrier, which may be too easy, the precursor alone still stops up to 650 °C in rev-vdW-DF2. Other residues, or fragments that don't reach bare C, can still shut the face, so that is no sign of stability either. IrO2 or IrO3 leaves as fast as its vapour pressure in the model allows at 325 to 650 °C in rev-vdW-DF2; 500 to 650 °C in r²SCAN+rVV10; 350 to 650 °C in optB88-vdW. That rate is an upper bound, and the pressure can be several powers of ten off, so any etching, onset or end of growth there is unsure. Up to 400 °C the film is etched as IrO3 in only some functionals (350 to 400 °C in rev-vdW-DF2; 375 to 400 °C in optB88-vdW; 50 to 400 °C in RPBE), so that may be their error. At 50 °C that gas's vapour pressure is about 1e-21 Pa in rev-vdW-DF2, 1e-30 Pa in r²SCAN+rVV10, 1e-22 Pa in optB88-vdW and 1e2 Pa in RPBE. Whether rev-vdW-DF2 has a window rests on which adsorbates are assumed to crowd each other.", "rev-vdW-DF2": {"outcomes": {"50 to 325 °C": "no growth of Ir, with solid IrO2 favoured", "350 °C": "etching, with solid IrO2 favoured", "375 to 650 °C": "etching"}, "°C": [100, 150, 200, 250, 300, 350, 400], "Ir in a cycle": [0, 0, 0, 0, -0.015, -0.4, -6.7], "Ir from the precursor alone, with no sink for its carbon": [0, 0, 0, 0, 0, 0, 0], "Ir from the precursor alone, if its residues can form solids, and its carbon graphite, with no barrier": [0, 0.01, 0, 0, 0, 0, 0], "C left in broken ligands by its first dose": [9.4, 9.5, 10, 11, 10, 10, 10], "at_325_°C_where_the_cycles_give_no_growth": {"left_on_each_nm2": {"O*": 13, "F*": 11, "CF3C(O)O*": 0.9, "IrO*": 0.099}}}, "r²SCAN+rVV10": {"outcomes": {"50 to 425 °C": "no growth of Ir, with solid IrO2 favoured", "450 to 500 °C": "no growth of Ir", "525 to 650 °C": "etching"}, "°C": [100, 150, 200, 250, 300, 350, 400], "Ir in a cycle": [0, 0, 0, 0, 0, 0, 0], "Ir from the precursor alone, with no sink for its carbon": [0, 0.0055, 0, 0, 0, 0, 0], "Ir from the precursor alone, if its residues can form solids, and its carbon graphite, with no barrier": [0, 0, 0, 0, 0, 0, 0], "C left in broken ligands by its first dose": [8.6, 8.9, 9.7, 9.9, 10, 10, 10], "at_400_°C_where_the_cycles_give_no_growth": {"left_on_each_nm2": {"O*": 12, "F*": 12, "CF3C(O)O*": 0.55, "IrO*": 0.2}}}, "optB88-vdW": {"outcomes": {"50 to 350 °C": "no growth of Ir, with solid IrO2 favoured", "375 to 425 °C": "etching, with solid IrO2 favoured", "450 to 650 °C": "etching"}, "°C": [100, 150, 200, 250, 300, 350, 400], "Ir in a cycle": [0, 0, 0, 0, -0.0067, -0.14, -2.1], "Ir from the precursor alone, with no sink for its carbon": [0, 0, 0, 0, 0, 0, 0], "Ir from the precursor alone, if its residues can form solids, and its carbon graphite, with no barrier": [0, 0, 0, 0, 0, 0, 0], "where_the_layer_swings_from_cycle_to_cycle_so_that_the_last_ones'_mean_is_given": "600 °C", "C left in broken ligands by its first dose": [9.5, 9.4, 11, 11, 11, 11, 11], "at_350_°C_where_the_cycles_give_no_growth": {"left_on_each_nm2": {"F*": 13, "O*": 12, "IrO*": 0.46, "CF3C(O)O*": 0.14}}}, "RPBE": {"outcomes": {"50 to 650 °C": "etching"}, "°C": [100, 150, 200, 250, 300, 350, 400], "Ir in a cycle": [-20000, -13000000, -12000000, -10000000, -8800000, -7600000, -6500000], "Ir from the precursor alone, with no sink for its carbon": [0, 0, 0, 0, 0, 0, 0], "Ir from the precursor alone, if its residues can form solids, and its carbon graphite, with no barrier": [0, 0, 0, 0, 0, 0, 0], "C left in broken ligands by its first dose": [6.1, 8.7, 9.3, 10, 9.7, 8.9, 8.4]}, "rev-vdW-DF2, if every adsorbate crowds every other": {"50 to 100 °C": "no growth of Ir, with solid IrO2 favoured", "125 °C": "no growth of Ir, with solid C favoured", "150 to 300 °C": "no growth of Ir, with solid IrO2 favoured", "325 °C": "no growth of Ir", "350 to 375 °C": "etching", "400 °C": "self-limited growth", "425 to 650 °C": "etching"}}, "one_simulated_cycle": {"about": "Cycle 100 of rev-vdW-DF2's simulation at 400 °C, on each nm². Only the largest amounts are given.", "doses": [{"dose": "Ir(hfac)(CO)2", "gases_given_off_less_taken_up": {"O2(g)": 0.51}, "left_after_its_purge": {"F*": 14, "O*": 10, "IrO*": 0.61}}, {"dose": "O2", "gases_given_off_less_taken_up": {"O2(g)": -11, "IrO3(g)": 6.7}, "left_after_its_purge": {"F*": 14, "O*": 11, "IrO*": 0.64}}]}, "simulated_window_up_to_400_°C": {"rev-vdW-DF2": "none", "r²SCAN+rVV10": "none", "optB88-vdW": "none", "RPBE": "none", "agreement": "No functional has one.", "rev-vdW-DF2, if every adsorbate crowds every other": "400 °C", "rev-vdW-DF2, if the steps whose tops weren't found have no barrier": "none"}}